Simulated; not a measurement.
{"formula": "Ba6Sb2PI3", "space_group": "C2/m", "property": "relaxed structure and formation energy", "method": {"name": "r²SCAN+rVV10", "program": "dft"}, "notes": ["A learned potential took the relaxation's first steps, and DFT finished it. No distortion of lower symmetry was looked for, except any that an order of spins or orbitals brings, so the crystal may be unstable against one.", "The values with spin–orbit coupling rest on a further run, with no atom moved. All the others leave it out.", "The hull is built from a list of measured and predicted phases of these elements, in the same method. Most of those were relaxed by a learned potential and then loosely by DFT, which in a few left the potential's cell as it was.", "A label such as Ba1 counts that element's sites, in the structure's order.", "Our list of phases has no other structure of this formula, so none was compared.", "Without spin–orbit coupling, a narrow gap in r²SCAN+rVV10 of a compound of Sb, Te, Hg or Tl can be too wide as well as too narrow."], "structure": {"cell": {"a": 8.563, "b": 14.824, "c": 8.701, "beta": 109.18}, "sites": [["Ba", "4i", 0.246, 0, 0.788], ["Ba", "8j", 0.2293, 0.1586, 0.212], ["Sb", "4g", 0, 0.3335, 0], ["P", "2a", 0, 0, 0], ["I", "2d", 0, 0.5, 0.5], ["I", "4h", 0, 0.1694, 0.5]], "relaxed_in": "r²SCAN+rVV10", "before_relaxation": {"source": "a calculated one from the Alexandria database", "space_group": "C2/m", "cell": {"a": 8.633, "b": 14.948, "c": 8.914, "beta": 108.86}, "sites": [["Ba", "4i", 0.2458, 0, 0.7911], ["Ba", "8j", 0.2278, 0.1579, 0.2092], ["Sb", "4g", 0, 0.3334, 0], ["P", "2a", 0, 0, 0], ["I", "2d", 0, 0.5, 0.5], ["I", "4h", 0, 0.168, 0.5]]}}, "values": {"formation_energy_eV_per_atom": -1.677, "energy_above_hull_meV_per_atom": 6, "cohesive_energy_eV_per_atom": 3.92, "band_gap_eV": 1.2, "gap_is_direct": false, "least_direct_gap_eV": 1.26, "density_g_per_cm3": 4.71, "volume_Å3_per_atom": 43.47, "magnetic_order": "none", "formation_energy_with_spin_orbit_eV_per_atom": -1.672, "band_gap_with_spin_orbit_eV": 1.14, "least_direct_gap_with_spin_orbit_eV": 1.22, "dimensions_of_bonding": 3, "is_polar": false, "nearest_neighbours_Å": {"Ba–P": 3.22, "Ba–Sb": 3.4, "Ba–I": 3.66}, "neighbours": {"Ba1": "1 P at 3.22 Å, 2 Sb at 3.40 Å and 3 I (2 at 3.68 and 1 at 3.82 Å) [BaPI₃, with angles of 83, 86, 93 and 174°]", "Ba2": "1 P at 3.23 Å, 2 Sb at 3.41 Å and 3 I (2 at 3.66 and 1 at 3.79 Å) [BaPI₃, all to one side, with angles of 82, 85, 93 and 174°]", "Sb": "6 Ba (2 at 3.40 and 4 at 3.41 Å) [octahedron, angles 81 to 96°]", "P": "6 Ba (2 at 3.22 and 4 at 3.23 Å) [PBa₆ octahedron, angles 86 to 94°]", "I1": "6 Ba (4 at 3.66 and 2 at 3.82 Å) [IBa₆ octahedron, angles 80 to 100°]", "I2": "6 Ba (2 at 3.66, 2 at 3.68 and 2 at 3.79 Å) [IBa₆ octahedron, angles 80 to 98°]"}, "lowest_mixture_of_other_formulas": [{"formula": "Ba2SbI", "space_group": "R-3m", "share_of_atoms": 0.667, "formation_energy_eV_per_atom": -1.67, "structure_is_from": "OQMD"}, {"formula": "Ba2PI", "space_group": "R-3m", "share_of_atoms": 0.333, "formation_energy_eV_per_atom": -1.711, "structure_is_by_analogy": true}], "energy_above_that_mixture_meV_per_atom": 6}, "notes_on_the_results": {"notes": ["Through its 1 P and 3 I, each Ba shares edges with 5 Ba, and corners with 10 Ba (Ba–P/I–Ba 85 to 180°). That count leaves out Sb.", "The formation energy is relative to bcc Ba, rhombohedral Sb, black P (measured enthalpies usually start from red P or else from white P, which lies higher) and solid I₂.", "No moments survive from a start with parallel spins.", "The band gap is indirect, from a point near k = (0.61, 0, −0.4) to the zone-boundary point k = (0.5, 0.5, −0.5). At their nearest, the two edges' k-points lie 0.25 Å⁻¹ apart. The least direct gap lies at the zone-boundary point k = (0, 1, 0). Here k is in the reciprocal axes of the conventional cell."], "on_the_method": {"known_error": "On compounds with a large volume per atom in our tests, it missed measured formation enthalpies by 0.06 eV per atom and volumes by 1.7% on average. Its competing phases and elements may have used any of our builds. Put on one zero, their energies agreed within 0.13 meV per atom in nine of ten, but about one magnetic run in fifty ended in another state."}}, "run_times": {"relaxation_and_ground_state": ["The learned potential PET-MAD, first guess at the structure, which DFT may not use (12 atoms): 10 s on 4 vCPUs (AMD EPYC).", "r²SCAN+rVV10 single point (12 atoms, 3×3×3 k-mesh, spin-polarised): 10 s on 16 vCPUs (Intel Xeon).", "r²SCAN+rVV10 single point (12 atoms, 16 k-points): 14 s on 4 vCPUs (Intel Xeon).", "r²SCAN+rVV10 relaxation, 2 runs (12 atoms): 7 s (84 k-points, 2 steps) and 11 s (3×3×3 k-mesh, 5 steps) on 16 vCPUs.", "r²SCAN+rVV10 single point with band energies, 4 runs (12 atoms, 3×3×3 k-mesh): from 5 s (bands at 24 k-points) to 13 s (bands at 15 k-points) on 16 vCPUs, summing to 36 s.", "r²SCAN+rVV10 single point with band energies (12 atoms, 3×3×3 k-mesh, bands at 10 k-points): 31 s on 4 vCPUs (Intel Xeon).", "r²SCAN+rVV10+SOC single point with band energies (12 atoms, 16 k-points, bands at 11 k-points): 9 s on 16 vCPUs (AMD EPYC).", "Together these used 23 vCPU-minutes."]}}